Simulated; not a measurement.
{"series": "Ions by the loss of O from ZrOClₙ, in the gas", "what_changes": "the number of Cl ligands, n", "about": "These values are gathered from the members' own records, and the series may have further members that aren't given here. A pair of members is compared in the methods that have both. The methods disagree on it if two put it in opposite orders, each by more than any stated margin, and it's otherwise too close to tell if one is within that margin. Signs are counted likewise. A percentage is null where the mean size is within the margin. Agreement between methods doesn't show that they're right.", "quantities": [{"quantity": "the threshold at 0 K of dissociative attachment, with the electron on what is lost, in eV", "methods_and_checks": ["A threshold is the least energy that an electron has to bring for the parts at rest, with no barrier or resonance calculated, and a negative one means that the step gives out energy. Single points in PySCF, in a triple-zeta basis with diffuse functions (quadruple zeta for CCSD(T)), on ωB97X-D3(BJ) structures, with a shared spin–orbit shift and, unless the value is vertical, zero-point energy. A member may never have been made. Each ion has the lowest form that any start reached. Other isomers weren't searched for, and may lie lower. Thresholds of attachment aren't checked against measurements."], "members": [{"member": "e⁻ + ZrO → Zr + O⁻", "note": "The methods disagree on the spin of ZrO: the triplet is lower in PBE0-D3(BJ) and r²SCAN-D4, by up to 0.09 eV. The relaxed ZrO is taken as the singlet in every method. In ωB97M-V, ZrO is a mixture of spins (⟨S²⟩ is 0.49, against 0.00 for a pure singlet), and no energy is corrected for that. Its own record has more doubts.", "ωB97M-V": 6.13, "PBE0-D3(BJ)": 6.39, "r²SCAN-D4": 6.46, "B2GP-PLYP-D3(BJ)": 6.47, "CCSD(T)": 6.44}, {"member": "e⁻ + ZrOCl → ZrCl + O⁻", "note": "ωB97M-V is 0.38 eV from CCSD(T) for this value, so the main value is unsure. The doublet of ZrCl lies too close to its quartet to be sure of its spin.", "ωB97M-V": 6.31, "PBE0-D3(BJ)": 6.27, "r²SCAN-D4": 6.34, "B2GP-PLYP-D3(BJ)": 6.7, "CCSD(T)": 6.69}, {"member": "e⁻ + ZrOCl2 → ZrCl2 + O⁻", "ωB97M-V": 6.08, "PBE0-D3(BJ)": 6.01, "r²SCAN-D4": 6.07, "B2GP-PLYP-D3(BJ)": 6.32, "CCSD(T)": 6.32}], "agreement": {"margin": 0.05, "all methods": {"on_each_member's_sign": {"agree": 3, "disagree": 0}, "on_each_pair's_order": {"agree": 1, "disagree": 1, "too_close_to_tell": 1}}, "PBE0-D3(BJ) against ωB97M-V": {"on_each_member's_sign": {"agree": 3, "disagree": 0}, "on_each_pair's_order": {"agree": 1, "disagree": 1, "too_close_to_tell": 1}, "mean_difference": 0.05, "mean_absolute_difference_as_percent_of_the_mean_size": 2.0, "mean_absolute_difference_in_changes_between_members_as_percent_of_their_mean_size": 143.5}, "r²SCAN-D4 against ωB97M-V": {"on_each_member's_sign": {"agree": 3, "disagree": 0}, "on_each_pair's_order": {"agree": 1, "disagree": 1, "too_close_to_tell": 1}, "mean_difference": 0.117, "mean_absolute_difference_as_percent_of_the_mean_size": 2.0, "mean_absolute_difference_in_changes_between_members_as_percent_of_their_mean_size": 147.8}, "B2GP-PLYP-D3(BJ) against ωB97M-V": {"on_each_member's_sign": {"agree": 3, "disagree": 0}, "on_each_pair's_order": {"agree": 2, "disagree": 0, "too_close_to_tell": 1}, "mean_difference": 0.323, "mean_absolute_difference_as_percent_of_the_mean_size": 5.2, "mean_absolute_difference_in_changes_between_members_as_percent_of_their_mean_size": 65.2}, "CCSD(T) against ωB97M-V": {"on_each_member's_sign": {"agree": 3, "disagree": 0}, "on_each_pair's_order": {"agree": 2, "disagree": 0, "too_close_to_tell": 1}, "mean_difference": 0.31, "mean_absolute_difference_as_percent_of_the_mean_size": 5.0, "mean_absolute_difference_in_changes_between_members_as_percent_of_their_mean_size": 60.9}}}, {"quantity": "the threshold at 0 K of dissociative ionisation, in eV", "methods_and_checks": ["A threshold is the least energy that an electron has to bring for the parts at rest, with no barrier or resonance calculated, and a negative one means that the step gives out energy. Single points in PySCF, in a triple-zeta basis with diffuse functions (quadruple zeta for CCSD(T)), on ωB97X-D3(BJ) structures, with a shared spin–orbit shift and, unless the value is vertical, zero-point energy. A member may never have been made. Each ion has the lowest form that any start reached. Other isomers weren't searched for, and may lie lower. The check that follows covers only the members that are marked as within it. On 16 measured thresholds of dissociative ionisation (of halomethanes, three hydrides and three carbonyls), ωB97M-V is off by a mean of 0.25 eV (2.1%), which passes the limit of 3% that was set beforehand, as do its trends."], "members": [{"member": "e⁻ + ZrO → Zr⁺ + O + 2 e⁻", "note": "The methods disagree on the spin of ZrO: the triplet is lower in PBE0-D3(BJ) and r²SCAN-D4, by up to 0.09 eV. The relaxed ZrO is taken as the singlet in every method. CCSD(T) is unsure, since its triples move it by 0.78 eV for this value. Its own record has more doubts.", "ωB97M-V": 14.16, "PBE0-D3(BJ)": 14.08, "r²SCAN-D4": 14.31, "B2GP-PLYP-D3(BJ)": 14.36, "CCSD(T)": 14.46}, {"member": "e⁻ + ZrOCl → ZrCl⁺ + O + 2 e⁻", "ωB97M-V": 14.3, "PBE0-D3(BJ)": 14.26, "r²SCAN-D4": 14.49, "B2GP-PLYP-D3(BJ)": 14.53, "CCSD(T)": 14.56}, {"member": "e⁻ + ZrOCl2 → ZrCl2⁺ + O + 2 e⁻", "ωB97M-V": 14.75, "PBE0-D3(BJ)": 14.6, "r²SCAN-D4": 14.76, "B2GP-PLYP-D3(BJ)": 14.92, "CCSD(T)": 14.97}], "agreement": {"margin": 0.05, "all methods": {"on_each_member's_sign": {"agree": 3, "disagree": 0}, "on_each_pair's_order": {"agree": 3, "disagree": 0}}, "PBE0-D3(BJ) against ωB97M-V": {"on_each_member's_sign": {"agree": 3, "disagree": 0}, "on_each_pair's_order": {"agree": 3, "disagree": 0}, "mean_difference": -0.09, "mean_absolute_difference_as_percent_of_the_mean_size": 0.6, "mean_absolute_difference_in_changes_between_members_as_percent_of_their_mean_size": 18.6}, "r²SCAN-D4 against ωB97M-V": {"on_each_member's_sign": {"agree": 3, "disagree": 0}, "on_each_pair's_order": {"agree": 3, "disagree": 0}, "mean_difference": 0.117, "mean_absolute_difference_as_percent_of_the_mean_size": 0.8, "mean_absolute_difference_in_changes_between_members_as_percent_of_their_mean_size": 30.5}, "B2GP-PLYP-D3(BJ) against ωB97M-V": {"on_each_member's_sign": {"agree": 3, "disagree": 0}, "on_each_pair's_order": {"agree": 3, "disagree": 0}, "mean_difference": 0.2, "mean_absolute_difference_as_percent_of_the_mean_size": 1.4, "mean_absolute_difference_in_changes_between_members_as_percent_of_their_mean_size": 10.2}, "CCSD(T) against ωB97M-V": {"on_each_member's_sign": {"agree": 3, "disagree": 0}, "on_each_pair's_order": {"agree": 3, "disagree": 0}, "mean_difference": 0.26, "mean_absolute_difference_as_percent_of_the_mean_size": 1.8, "mean_absolute_difference_in_changes_between_members_as_percent_of_their_mean_size": 13.6}}}, {"quantity": "the threshold at 0 K of dissociative attachment, with the electron on what remains, in eV", "methods_and_checks": ["A threshold is the least energy that an electron has to bring for the parts at rest, with no barrier or resonance calculated, and a negative one means that the step gives out energy. Single points in PySCF, in a triple-zeta basis with diffuse functions (quadruple zeta for CCSD(T)), on ωB97X-D3(BJ) structures, with a shared spin–orbit shift and, unless the value is vertical, zero-point energy. A member may never have been made. Each ion has the lowest form that any start reached. Other isomers weren't searched for, and may lie lower. Thresholds of attachment aren't checked against measurements."], "members": [{"member": "e⁻ + ZrO → Zr⁻ + O", "note": "The methods disagree on the spin of ZrO: the triplet is lower in PBE0-D3(BJ) and r²SCAN-D4, by up to 0.09 eV. The relaxed ZrO is taken as the singlet in every method. In ωB97M-V, ZrO is a mixture of spins (⟨S²⟩ is 0.49, against 0.00 for a pure singlet), and no energy is corrected for that. Its own record has more doubts.", "ωB97M-V": 7.31, "PBE0-D3(BJ)": 7.15, "r²SCAN-D4": 7.28, "B2GP-PLYP-D3(BJ)": 7.65, "CCSD(T)": 7.52}, {"member": "e⁻ + ZrOCl → ZrCl⁻ + O", "note": "In the reference determinant of B2GP-PLYP-D3(BJ), ZrCl⁻ is a mixture of spins (⟨S²⟩ is 2.22, against 2.00 for a pure triplet), which makes B2GP-PLYP-D3(BJ) less sure.", "ωB97M-V": 6.65, "PBE0-D3(BJ)": 6.69, "r²SCAN-D4": 6.93, "B2GP-PLYP-D3(BJ)": 6.99, "CCSD(T)": 6.79}, {"member": "e⁻ + ZrOCl2 → ZrCl2⁻ + O", "ωB97M-V": 5.99, "PBE0-D3(BJ)": 6.1, "r²SCAN-D4": 6.24, "B2GP-PLYP-D3(BJ)": 6.22, "CCSD(T)": 6.13}], "agreement": {"margin": 0.05, "all methods": {"on_each_member's_sign": {"agree": 3, "disagree": 0}, "on_each_pair's_order": {"agree": 3, "disagree": 0}}, "PBE0-D3(BJ) against ωB97M-V": {"on_each_member's_sign": {"agree": 3, "disagree": 0}, "on_each_pair's_order": {"agree": 3, "disagree": 0}, "mean_difference": -0.00333, "mean_absolute_difference_as_percent_of_the_mean_size": 1.6, "mean_absolute_difference_in_changes_between_members_as_percent_of_their_mean_size": 20.5}, "r²SCAN-D4 against ωB97M-V": {"on_each_member's_sign": {"agree": 3, "disagree": 0}, "on_each_pair's_order": {"agree": 3, "disagree": 0}, "mean_difference": 0.167, "mean_absolute_difference_as_percent_of_the_mean_size": 2.8, "mean_absolute_difference_in_changes_between_members_as_percent_of_their_mean_size": 23.5}, "B2GP-PLYP-D3(BJ) against ωB97M-V": {"on_each_member's_sign": {"agree": 3, "disagree": 0}, "on_each_pair's_order": {"agree": 3, "disagree": 0}, "mean_difference": 0.303, "mean_absolute_difference_as_percent_of_the_mean_size": 4.6, "mean_absolute_difference_in_changes_between_members_as_percent_of_their_mean_size": 8.3}, "CCSD(T) against ωB97M-V": {"on_each_member's_sign": {"agree": 3, "disagree": 0}, "on_each_pair's_order": {"agree": 3, "disagree": 0}, "mean_difference": 0.163, "mean_absolute_difference_as_percent_of_the_mean_size": 2.5, "mean_absolute_difference_in_changes_between_members_as_percent_of_their_mean_size": 5.3}}}]}